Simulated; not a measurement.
{"formula": "Sr8PtGa2", "space_group": "C2/m", "property": "electric field gradients and quadrupole couplings", "method": {"name": "r²SCAN+rVV10", "program": "dft", "known_error": "These runs use the DFT code's usual PAW data, as the ground state did."}, "notes": ["The gradients are for atoms at rest. Vzz is the tensor's principal value of largest size. A coupling is the size of eQVzz/h, for the isotope's tabulated quadrupole moment Q (Stone, IAEA, INDC(NDS)-0833, 2021). A site's number counts its element's sites in the structure's order.", "Spin–orbit coupling is left out, which can move the gradients at and beside Pt. In our tests it moved some heavy elements' by next to nothing, and Bi's in Bi₂Se₃ by over half.", "We haven't compared a gradient at Pt with measurement, so the known error doesn't cover it.", "The gradients are those of the magnetic state, whose order, uneven filling of the orbitals or slight distortion can give a site a gradient or an asymmetry that the structure's symmetry forbids. Where it makes a site's atoms differ, the largest is given. An NQR line leaves out the hyperfine field of that order, which would split it.", "The remaining notes are on the crystal's structure and ground state.", "r²SCAN+rVV10 can give a metal moments that are too large, or that the real one lacks, and can choose the wrong order."], "caution": "Some of these results are doubtful; see the notes after them.", "values": {"sites": {"Sr1": {"Vzz_1e21_V_per_m2": 4.96, "asymmetry": 0.2, "isotope": "87Sr", "quadrupole_coupling_size_MHz": 36.6, "highest_NQR_line_MHz": 6.08}, "Sr2": {"Vzz_1e21_V_per_m2": -1.66, "asymmetry": 0.49, "isotope": "87Sr", "quadrupole_coupling_size_MHz": 12.3, "highest_NQR_line_MHz": 2.0}, "Sr3": {"Vzz_1e21_V_per_m2": 3.81, "asymmetry": 0.09, "isotope": "87Sr", "quadrupole_coupling_size_MHz": 28.1, "highest_NQR_line_MHz": 4.68}, "Sr4": {"Vzz_1e21_V_per_m2": 1.03, "asymmetry": 0.3, "isotope": "87Sr", "quadrupole_coupling_size_MHz": 7.6, "highest_NQR_line_MHz": 1.26}, "Pt": {"Vzz_1e21_V_per_m2": -7.06, "asymmetry": 0.34, "Vzz_axis": "at 66° to its shortest bond (to Sr)"}, "Ga": {"Vzz_1e21_V_per_m2": 3.12, "asymmetry": 0.25, "isotope": "69Ga", "quadrupole_coupling_size_MHz": 12.9, "highest_NQR_line_MHz": 6.51}}}, "structure": {"cell": {"a": 24.832, "b": 4.322, "c": 8.584, "beta": 90.24}, "sites": [["Sr", "4i", 0.1195, 0, 0.5099], ["Sr", "4i", 0.1198, 0, -0.0065], ["Sr", "4i", 0.2556, 0, 0.2512], ["Sr", "4i", 0.4894, 0, 0.7617], ["Pt", "2a", 0, 0, 0], ["Ga", "4i", 0.3434, 0, 0.7452]], "relaxed_in": "r²SCAN+rVV10", "starting_structure": "a calculated one from the Alexandria database"}, "ground_state": {"method": "r²SCAN+rVV10", "program": "dft", "energy_above_hull_meV_per_atom": 66, "magnetic_order": "ferromagnetic", "kind_of_order_is_decided_in_this_method": false}, "notes_on_the_results": {"notes": ["The gradient at Pt is what is left of large parts that cancel.", "At Sr1, Sr2, Sr3, Sr4 and Ga, a coarser mesh of k-points may change the gradient by up to a quarter, or by 0.04 × 10²¹ V/m² where it is small.", "The remaining notes are on the crystal's structure and ground state.", "The magnetic order is undecided, since the lowest states are too close to rank with confidence."]}, "run_times": {"this_property": ["r²SCAN+rVV10 single point with electric field gradients, 3 runs (11 atoms, 450 k-points, spin-polarised): 2.3 to 4.2 min each on 16 vCPUs (Intel Xeon), summing to 9.7 min.", "r²SCAN+rVV10 single point with electric field gradients on a coarser k-mesh as a check (11 atoms, 225 k-points, spin-polarised): 3.6 min on 16 vCPUs (Intel Xeon).", "Together these used 3.6 vCPU-hours."]}}